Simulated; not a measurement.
{"formula": "C5H3ClN6Pd", "space_group": "C2/c", "property": "relaxed structure and formation energy", "method": {"name": "r²SCAN+rVV10", "program": "dft", "known_error": "On molecular and organic crystals with hydrogen in our tests, none with a Hubbard U, it put 14 formation energies 0.1 eV per atom below their measured enthalpies, and made volumes 5% too small, on average. Its competing phases and elements may have used any of our builds. Put on one zero, their energies agreed within 0.13 meV per atom in nine of ten, but about one magnetic run in fifty ended in another state."}, "notes": ["The hull is built from a list of measured and predicted phases of these elements, in the same method. Most of those were relaxed by a learned potential and then loosely by DFT, which in a few left the potential's cell as it was.", "In our tests the cohesive energies of 22 transition metals missed by 0.4 eV per atom on average, and a compound carries its elements' errors in proportion.", "The cohesive energy is relative to free atoms, and not to free molecules.", "An organic compound can lie far above the hull and still keep, since its bonds change only over high barriers.", "The groups are judged by their atoms' distances, and leave out bonds to metals.", "A label such as C1 counts that element's sites, in the structure's order.", "The formation energy is relative to fcc Pd (ferromagnetic in r²SCAN+rVV10, unlike the real metal; the moments lower that metal by about 10 meV per Pd atom), graphite, N₂ molecules, H₂ molecules and Cl₂ molecules.", "Our list of phases has no other structure of this formula, so none was compared.", "In a crystal of molecules, the gap in r²SCAN+rVV10 was typically 35 to 45% narrower than by G₀W₀ in our tests."], "structure": {"cell": {"a": 22.603, "b": 5.133, "c": 13.893, "beta": 115.03}, "sites": [["Pd", "8f", 0.1625, 0.1902, 0.0013], ["C", "8f", 0.0499, 0.4652, 0.6537], ["C", "8f", 0.0693, 0.365, 0.0953], ["C", "8f", 0.0904, 0.2558, 0.702], ["C", "8f", 0.1632, 0.3944, 0.6413], ["C", "8f", 0.2244, 0.3789, 0.6321], ["N", "8f", 0.1257, 0.4021, 0.0875], ["N", "8f", 0.1474, 0.2215, 0.6966], ["N", "8f", 0.184, 0.2179, 0.3653], ["N", "8f", 0.2058, -0.0048, 0.9233], ["N", "8f", 0.2273, 0.2936, 0.3302], ["N", "8f", 0.2367, 0.4399, 0.0741], ["H", "8f", 0.0038, 0.5055, 0.1587], ["H", "8f", 0.0401, 0.2004, 0.0527], ["H", "8f", 0.0772, 0.1113, 0.7467], ["Cl", "8f", 0.0692, 0.0516, 0.4219]], "relaxed_in": "r²SCAN+rVV10", "before_relaxation": {"source": "a measured one from the Crystallography Open Database", "space_group": "C2/c", "cell": {"a": 22.66, "b": 5.227, "c": 14.055, "beta": 113.88}, "sites": [["Pd", "8f", 0.1632, 0.1881, 0.0031], ["C", "8f", 0.0505, 0.4802, 0.6552], ["C", "8f", 0.0695, 0.3568, 0.0976], ["C", "8f", 0.09, 0.2812, 0.7043], ["C", "8f", 0.1624, 0.4106, 0.6427], ["C", "8f", 0.2236, 0.3915, 0.632], ["N", "8f", 0.126, 0.3928, 0.0889], ["N", "8f", 0.1471, 0.243, 0.6991], ["N", "8f", 0.1854, 0.2057, 0.3673], ["N", "8f", 0.2064, 0.0006, 0.9245], ["N", "8f", 0.2288, 0.2786, 0.3304], ["N", "8f", 0.2357, 0.4352, 0.0743], ["H", "8f", 0.0113, 0.4963, 0.1609], ["H", "8f", 0.0434, 0.2192, 0.0641], ["H", "8f", 0.0769, 0.1678, 0.7429], ["Cl", "8f", 0.0723, 0.0511, 0.4273]]}}, "values": {"formation_energy_eV_per_atom": 0.062, "energy_above_hull_meV_per_atom": 294, "cohesive_energy_eV_per_atom": 4.94, "band_gap_eV": 2.67, "gap_is_direct": false, "least_direct_gap_eV": 2.7, "density_g_per_cm3": 2.63, "volume_Å3_per_atom": 11.41, "magnetic_order": "none", "covalent_groups_of_non_metals_per_formula_unit": {"C5H3N6": 1}, "dimensions_of_bonding": 0, "is_polar": false, "nearest_neighbours_Å": {"C–H": 1.08, "C–N": 1.32, "N–N": 1.32, "Pd–N": 2.01, "Pd–Cl": 2.29}, "neighbours": {"Pd": "3 N (2 at 2.01 and 1 at 2.04 Å) and 1 Cl at 2.29 Å [PdN₃Cl square, angles 80 to 96°]", "C1": "1 H at 1.08 Å and 2 C at 1.38 and 1.39 Å (C–C–C 118°)", "C2 and C3": "1 H at 1.08 to 1.09 Å, 1 N at 1.33 to 1.34 Å and 1 C at 1.38 to 1.39 Å (N–C–C 121 to 122°)", "C4 and C5": "2 N at 1.32 to 1.35 Å and 1 C at 1.44 Å", "N1": "2 C at 1.34 and 1.35 Å (117° apart) and 1 Pd at 2.04 Å", "N2": "2 C at 1.32 and 1.33 Å (117° apart)", "N3": "2 N at 1.32 Å (109° apart)", "N4": "2 N at 1.32 and 1.33 Å (109° apart) and 1 Pd at 2.01 Å", "N5": "1 N at 1.32 Å and 1 C at 1.33 Å (N–N–C 106°)", "N6": "1 N at 1.33 Å, 1 C at 1.33 Å (N–N–C 105°) and 1 Pd at 2.01 Å", "H1, H2 and H3": "1 C at 1.08 to 1.09 Å", "Cl": "1 Pd at 2.29 Å"}, "lowest_mixture_of_other_formulas": [{"formula": "N2", "space_group": "P4_2/mnm", "share_of_atoms": 0.328, "formation_energy_eV_per_atom": -0.047, "structure_is_from": "the Materials Project"}, {"formula": "C", "share_of_atoms": 0.312}, {"formula": "NH4Cl", "space_group": "P-43m", "share_of_atoms": 0.188, "formation_energy_eV_per_atom": -0.706, "structure_is_from": "the Materials Project"}, {"formula": "(NH4)2PdCl4", "space_group": "P422", "share_of_atoms": 0.117, "formation_energy_eV_per_atom": -0.715, "structure_is_from": "our own calculations"}, {"formula": "Pd", "share_of_atoms": 0.055}], "energy_above_that_mixture_meV_per_atom": 294}, "measured": ["Measured at 150 K: a = 22.660 Å, b = 5.227 Å, c = 14.055 Å and β = 113.88° (Dalton Transactions, 2009; COD 7002731). The relaxed volume is 4.0% smaller. In the measured cell, the relaxed fractional coordinates put every atom but H within 0.14 Å of its measured place, and every H within 0.30 Å. A measured place of H is often rough, above all where it was found with X-rays, which hardly see H and put it too near the atom that it is bonded to."], "notes_on_the_results": {"notes": ["DFT reaches this structure both by itself and after a learned potential has taken the relaxation's first steps. No distortion of lower symmetry was looked for, except any that an order of spins or orbitals brings, so the crystal may be unstable against one.", "The strongest bonds, judged by their lengths, form separate Pd₂C₁₀N₁₂H₆Cl₂ groups, and the shortest contact between those is H–H at 2.62 Å. Between atoms other than H it is C–N at 2.89 Å.", "No moments survive from a start with parallel spins.", "The band gap is indirect, from the zone-boundary point k = (1, 0, 0) to Γ. The least direct gap lies at a point near k = (0.33, 0, 0). Here k is in the reciprocal axes of the conventional cell."]}, "run_times": {"relaxation_and_ground_state": ["The learned potential PET-MAD, first guess at the structure, which DFT may not use (64 atoms): 45 s on 4 vCPUs (AMD EPYC).", "r²SCAN+rVV10 single point, 2 runs (64 atoms, spin-polarised): 18 s (20 k-points) and 26 s (16 k-points) on 16 vCPUs (Intel Xeon).", "r²SCAN+rVV10 relaxation, 5 runs (64 atoms): from 8 s (20 k-points, 2 steps) to 35 s (16 k-points, 11 steps) on 16 vCPUs (Intel Xeon), summing to 1.9 min.", "r²SCAN+rVV10 single point with band energies, 2 runs (64 atoms, 20 k-points): 26 s (bands at 59 k-points) and 92 s (bands at 54 k-points) on 16 vCPUs (Intel Xeon).", "Together these used 77 vCPU-minutes."]}}